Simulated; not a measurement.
{"formula": "CoNi9Pt2", "space_group": "P4/mmm", "property": "magnetic moments under pressure", "method": {"name": "r²SCAN, from cells of slightly less and more volume with the shape and atoms relaxed, at 0 K", "program": "dft", "known_error": "In our tests of r²SCAN on three strongly magnetic metals, the net moment's fall with pressure was within 12% of the measured one in two of them, but three times too small in YFe₂, and in 29 crystals whose d ln m/d ln V was 1 or more, another meta-GGA found no magnetic order in half, and typically differed by a factor of two in the rest."}, "notes": ["The values leave out spin–orbit coupling.", "The remaining notes are on the crystal's structure and ground state.", "r²SCAN puts the magnetic metals Cr, Fe and Co too low in energy beside many of their compounds, so one that has been made can seem unstable, most of all where that element is among its competing phases.", "r²SCAN can give a metal moments that are too large, or that the real one lacks, and can choose the wrong order."], "values": {"log_moment_slope_with_log_volume": 0.59, "hydrostatic_bulk_modulus_GPa": 223}, "structure": {"cell": {"a": 3.603, "c": 10.601}, "sites": [["Co", "1a", 0, 0, 0], ["Ni", "1c", 0.5, 0.5, 0], ["Ni", "2e", 0, 0.5, 0.5], ["Ni", "2h", 0.5, 0.5, 0.3277], ["Ni", "4i", 0, 0.5, 0.1555], ["Pt", "2g", 0, 0, 0.3289]], "relaxed_in": "r²SCAN", "starting_structure": "a calculated one from the Alexandria database"}, "ground_state": {"method": "r²SCAN", "program": "dft", "energy_above_hull_meV_per_atom": 9, "magnetic_order": "ferromagnetic"}, "notes_on_the_results": {"notes": ["With 2% less and more volume (steps of 0.02 in ln V), and the shape and atoms relaxed, in the same magnetic order, the pressure changes by +4.68 and −4.23 GPa, which is a bulk modulus of 223 GPa. Each 1% of volume changes a by 0.35% and c by 0.30%.", "The integral of the spin density's size, which is 0.96 μB per atom, changes by −1.19% when squeezed and by +1.19% when stretched, so d ln m/d ln V is 0.59. The net moment changes by −0.086 and +0.087 μB per formula unit."]}, "run_times": {"this_property": ["r²SCAN relaxation in a fixed cell, 5 runs (12 atoms, 600 k-points, spin-polarised): from 14 s to 62 s (both of those: 3 steps) on 16 vCPUs, summing to 3.5 min."]}}